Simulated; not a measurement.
{"formula": "Ce3Au2Sb3", "space_group": "P6_3/mmc", "property": "Mössbauer parameters", "of": {"nucleus": "197Au"}, "method": {"name": "r²SCAN+rVV10", "program": "dft", "known_error": "Those of linear gold(I) were 11 to 38% too small, and those of square-planar gold(III) up to 1.9 mm/s off, most of all where the measured one is near zero. These runs use the DFT code's usual PAW data, as the ground state did."}, "notes": ["The hyperfine field rests on the calculated magnetic order, leaves out its orbital and dipolar parts, which can be as large, and isn't given as a value. It has hardly been tested at this nucleus, and may be several times off.", "Spin–orbit coupling is left out, which can move the gradients at and beside Ce, Au and Sb. In our tests it moved some heavy elements' by next to nothing, and Bi's in Bi₂Se₃ by over half.", "The gradients are those of the magnetic state, whose order, uneven filling of the orbitals or slight distortion can give a site a gradient or an asymmetry that the structure's symmetry forbids.", "The line was fitted to shifts from −1.47 to +2.45 mm/s, so one outside that range may be further off.", "The remaining notes are on the crystal's structure and ground state.", "r²SCAN leaves the 4f electron of trivalent Ce at the Fermi level, which can make an insulator a metal. A partly filled 4f shell has several states in r²SCAN, and a calculation can end in one that is up to 0.1 eV per atom above the lowest.", "r²SCAN+rVV10 can give a metal moments that are too large, or that the real one lacks, and can choose the wrong order."], "caution": "The crystal's structure or ground state is in some doubt; see the notes after the results.", "values": {"sites": {"Au": {"isomer_shift_mm_per_s": null, "quadrupole_splitting_mm_per_s": -0.71, "Vzz_1e21_V_per_m2": -6.73, "asymmetry": 0.01, "Vzz_axis": "along c (towards a neighbouring Au)", "contact_hyperfine_field_T": null}}}, "structure": {"cell": {"a": 4.618, "c": 24.166}, "sites": [["Ce", "2c", "1/3", "2/3", 0.25], ["Ce", "4f", "1/3", "2/3", 0.0759], ["Au", "4e", 0, 0, 0.1884], ["Sb", "2a", 0, 0, 0], ["Sb", "4f", "1/3", "2/3", 0.6535]], "relaxed_in": "r²SCAN+rVV10", "starting_structure": "a calculated one from the Materials Project"}, "ground_state": {"method": "r²SCAN+rVV10", "program": "dft", "energy_above_hull_meV_per_atom": null, "magnetic_order": "antiferromagnetic", "kind_of_order_is_decided_in_this_method": false}, "notes_on_the_results": {"notes": ["The parameters are for atoms at rest. Velocities are for the γ ray of 77.3 keV. The splitting has the sign of eQVzz, for the ground level's tabulated quadrupole moment Q of +547 mb (Stone, IAEA, INDC(NDS)-0833, 2021).", "At Au the isomer shift comes out as +3.38 mm/s.", "At Au the calculation gives a contact hyperfine field of size 0.8 T.", "By Löwdin's projections in the DFT code, Au's d orbitals hold 9.60 electrons, and dxy + dx²−y² − (dxz + dyz)/2 − dz² is −0.06, with z along the axis of Vzz. These counts move charge from anions to cations, so they compare only between sites with like neighbours, and to about 0.03 electron. A positive imbalance makes Vzz more positive, but uneven p orbitals, which aren't counted, often outweigh it.", "The isomer shift is against a source in Pt, from the density at the nucleus by a straight line that is fitted to the measured shifts of 12 sites. It misses those by nearly a fifth of their range, so the shift isn't given as a value.", "The remaining notes are on the crystal's structure and ground state.", "The magnetic order is undecided, since the lowest states are too close to rank with confidence.", "The ground state leaves out spin–orbit coupling, which would change its few states at the Fermi level.", "A further run with spin–orbit coupling ended with markedly other moments than the ground state's, which may or may not be the coupling's doing.", "We don't give the energy above the hull, which is in doubt."]}, "run_times": {"this_property": ["r²SCAN+rVV10 single point with electric field gradients (32 atoms, 140 k-points, spin-polarised): 3.0 min on 16 vCPUs (Intel Xeon).", "r²SCAN+rVV10 single point with electric field gradients on a coarser k-mesh as a check (32 atoms, 56 k-points, spin-polarised): 2.0 min on 16 vCPUs (Intel Xeon).", "r²SCAN+rVV10 single point (32 atoms, 120 k-points, spin-polarised): 11 min on 16 vCPUs (AMD EPYC).", "Together these used 4.4 vCPU-hours."]}}